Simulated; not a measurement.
{"film": "hydrogenated amorphous carbon (a-C:H) with 36% H", "guest": "Nb", "charge": "0", "method": "Plane-wave PAW DFT in our DFT code, at Γ, in fixed periodic cells with one added atom of the guest. Many starts were proposed by a learned potential, and r²SCAN found every structure here, with a cutoff of 330 eV, coarse grids and a held total spin. Energies are single points at those structures, with a free spin and the program's search for lower electronic states, in r²SCAN, r²SCAN+rVV10 and PBEsol at 570 eV, and in HSE06 and DD-PBE0 at 510 eV. (The cutoffs are smooth, and the program's warnings quote their upper ends, 10% higher.) Another method may prefer another site, spin or path than r²SCAN's. DD-PBE0 is PBE0 with 1/ε∞ of exact exchange, here 0.27. A full shell with a wide gap was tested for a magnetic state only in r²SCAN. There is no spin–orbit coupling, and no thermal or zero-point term. A cell's highest filled and lowest empty Kohn–Sham levels are given where they lie at the guest, shifted for its images, which can put them outside the gap.", "cells": "The film is modelled by 5 periodic cells, with no surface, which were chosen from 12 for a low energy and a wide gap. Each was built from chosen groups, with no dangling bond, by Wooten, Winer and Weaire's bond switching on our own rough springs, at a chosen 1.75 g/cm³, so its chemistry is assumed, and a deposited film has more defects. The learned potential PET-MAD-S 1.6 then relaxed each, with or without a brief anneal, and kept whichever of 20 or more local disturbances lowered it, and r²SCAN+rVV10 relaxed it to zero stress. This record uses 2 of them.", "check_against_measurements": "This film and charge haven't been checked. In the method's main check, which it missed, singly charged ions' barriers in SiO₂ and As₂Se₃ were about a quarter too low. Six looser comparisons were from 56% too low to 31% too high, and four disputed or doubtful measurements were missed by factors of 2 to 9.", "known_errors": "Cells' barriers scatter by a median 21% of their mean. A missed chain leaves a barrier too high, and a missed site too low. Searched twice as hard from another seed, 11 barriers under 2.8 eV moved by a mean of 7% (37% at worst). Higher ones are usually too high: 11 moved by a mean of 12% (39% at worst), mostly downwards. The RPA, at r²SCAN's structures, differed from 113 full shells' barriers by a mean of 4%, and VASP's r²SCAN from 14 barriers by 1%. In cells four times as large, 9 barriers at charge +1 moved by a mean of 1.4%, and 3 other saddles weren't found again. Real films have rarer and deeper traps, and other defects, than a few small cells do.", "film_alone": {"atoms_in_a_cell": {"C": 96, "H": 54}, "density_g_per_cm3": 1.75, "r²SCAN_permittivity_at_Γ_as_a_median_of_three_cells": {"static": 3.82, "optical": 3.73}, "gap_at_Γ_eV": {"r²SCAN": 2.42, "r²SCAN+rVV10": 2.41, "PBEsol": 2.22, "HSE06": 3.15, "DD-PBE0": 4.03}}, "definitions": "A cell's barrier is the highest top on the lowest chain of hops found that takes the guest from its lowest site to a site at least 10 Å away, and counts from the lowest site. The search, in r²SCAN, pulled the guest from the low sites in many directions, ran elastic bands between some of them, converged the saddles that mattered, and relaxed to both sides of each. The other methods were run only at the first site and r²SCAN's one or two highest tops, so they can miss their own highest. It's that atom's own barrier, with no field and no other defect. The charge is the whole cell's, and the barrier has no correction for its images. The film's strain energy is that of its atoms as they stand, with the guest taken away, over the untouched film. Its lasting change compares the last site with the first, each emptied and relaxed. Two of the film's atoms count as bonded up to 0.33 Å over their covalent radii's sum, unless both are Si, Ge, B or P and they share two or more N, O or C neighbours. A bond is listed as broken or made only if their distance also changes by over 0.5 Å, and a metal's contacts with metals, Si or Ge aren't listed.", "this_charge's_mean_energy_over_the_stablest_at_mid-gap_eV": {"r²SCAN": 0.0, "HSE06": 0.0}, "methods_spread_percent_of_r²SCAN's": 5, "methods_agree_on_the_cells'_order": true, "rates": {"about": "log₁₀ of the rate a second of such a move, from each method's mean barrier, with an assumed prefactor of 10¹³ a second, no field, and the film and the charge unchanged. An error of 0.2 eV is 1.5 powers of ten at 400 °C.", "100 °C": {"r²SCAN": -39.7, "r²SCAN+rVV10": -39.4, "PBEsol": -39.5, "HSE06": -42.0, "DD-PBE0": -42.2, "r²SCAN's_slowest_and_fastest_cells": [-50.7, -28.7]}, "400 °C": {"r²SCAN": -16.2, "r²SCAN+rVV10": -16.0, "PBEsol": -16.1, "HSE06": -17.5, "DD-PBE0": -17.6, "r²SCAN's_slowest_and_fastest_cells": [-22.3, -10.1]}}, "by_cell": {"cell 1": {"search": "10 paths that a learned potential proposed, 430 pulls (105 of them drawing together atoms of the film that had lost a bond) and 21 bands met 249 sites and 56 converged saddles, in 23,389 force calls, of which the last 7,848 gained little or nothing.", "r²SCAN": {"lowest_site": {"film's_bonds_changed": {"broken": {"C–H": 1}}, "neighbours_Å": "H 1.80, C 2.14, C 2.15, C 2.22, C 2.27, H 2.37", "guest's_Bader_charge_e": 1.62, "cell's_moment_μB": 1.0, "guest's_Hirshfeld_moment_μB": 0.71, "highest_filled_level": {"over_the_film's_valence_edge_eV": 0.57, "share_on_the_guest": 0.51}, "lowest_empty_level": {"over_the_film's_valence_edge_eV": 1.99, "share_on_the_guest": 0.34}, "film's_strain_energy_eV": 4.03, "atoms_within_3.6_Å_of_the_guest_xyz": "H 0.88 0.36 -1.53; C 0.60 1.31 1.58; C 1.28 0.01 1.73; C -2.01 -0.65 0.68; C -1.98 0.78 0.78; H 0.06 -2.02 1.24; C -2.13 1.68 -0.26; H -0.66 1.00 -2.48; H 1.14 2.19 1.25; C -0.33 -1.86 2.26; H 0.76 -2.85 -0.40; C 0.57 -0.77 2.85; C -1.79 -1.39 2.03; C -0.46 1.45 2.67; H -1.15 -1.53 -2.49; C -1.94 1.42 2.12; H 2.83 -1.53 0.02; C -1.72 0.80 -2.61; C 2.69 -0.34 1.77; C -2.53 1.20 -1.62; C -3.38 -1.13 0.15"}, "highest_top": {"distance_from_the_lowest_site_Å": 7.7, "film's_bonds_changed_since_then": {"broken": {"C–C": 1}, "made": {"C–H": 1}}, "neighbours_Å": "H 1.93, C 2.17, C 2.19, C 2.22, H 2.23, C 2.35, C 2.37, C 2.39, C 2.73", "guest's_Bader_charge_e": 1.44, "cell's_moment_μB": 1.0, "guest's_Hirshfeld_moment_μB": 1.13, "film's_strain_energy_eV": 3.21, "atoms_within_3.6_Å_of_the_guest_xyz": "H 1.02 -0.55 1.54; C -0.83 -1.60 -1.21; C 2.18 0.23 -0.17; C -1.88 -1.12 -0.37; C 1.92 -0.75 0.83; H -1.16 -0.85 1.70; C 1.76 1.55 0.08; C 0.28 -2.28 -0.59; C 0.81 2.02 1.00; H 0.71 1.58 1.98; C -1.84 -1.57 1.10; C -0.04 0.33 -2.71; C -0.41 -1.15 -2.59; H -2.49 0.51 -1.54; H -0.85 1.06 -2.78; C -2.96 -0.19 -0.85; C 0.01 3.09 0.64; C -0.23 -3.18 0.45; C 2.19 2.36 -1.00; H -2.99 1.64 0.34; C -1.29 -2.94 1.22; C 3.24 0.16 -1.24; C 2.84 -1.58 1.29; C 1.30 -2.78 -1.69; H -2.79 -1.42 1.61; C 0.93 -1.88 -2.87"}, "hops": [{"top_eV": 2.99, "neighbours_at_the_top_Å": "H 1.76, H 2.08, C 2.15, C 2.19, C 2.71", "next_site_eV": 1.88, "neighbours_there_Å": "H 1.79, C 2.19, H 2.21, C 2.28, C 2.31, C 2.35", "guest_moves_Å": 4.5, "film's_largest_move_Å": 3.3, "lesser_sites_passed": 3}, {"top_eV": 2.58, "neighbours_at_the_top_Å": "H 1.73, H 2.07, C 2.18, C 2.30, C 2.38, C 2.53", "next_site_eV": 1.56, "neighbours_there_Å": "H 1.74, C 2.17, C 2.21, C 2.32, H 2.38, C 2.39, C 2.46", "guest_moves_Å": 3.3, "film's_largest_move_Å": 3.8, "lesser_sites_passed": 1}, {"top_eV": 2.27, "top_is": "the highest point of a pull or a band, as no saddle converged", "neighbours_at_the_top_Å": "H 1.83, H 2.01, H 2.13, C 2.34, C 2.36, C 2.38, C 2.50", "next_site_eV": 1.05, "neighbours_there_Å": "H 1.77, C 2.18, C 2.20, C 2.29, H 2.33, C 2.36, C 2.41, C 2.48", "guest_moves_Å": 0.0, "film's_largest_move_Å": 3.4, "lesser_sites_passed": 2}, {"top_eV": 2.87, "neighbours_at_the_top_Å": "H 1.77, H 1.79, H 1.97, C 2.11, C 2.23, C 2.66", "next_site_eV": 1.81, "neighbours_there_Å": "H 1.76, H 1.78, H 1.89, C 2.07, C 2.13, C 2.17", "guest_moves_Å": 2.3, "film's_largest_move_Å": 1.7, "lesser_sites_passed": 3}, {"top_eV": 3.09, "neighbours_at_the_top_Å": "H 1.93, C 2.17, C 2.19, C 2.22, H 2.23, C 2.35, C 2.37, C 2.39, C 2.73", "next_site_eV": 0.56, "neighbours_there_Å": "C 2.12, C 2.18, C 2.21, C 2.21, C 2.30, C 2.32, H 2.49", "guest_moves_Å": 2.1, "film's_largest_move_Å": 1.6, "lesser_sites_passed": 4}, {"top_eV": 2.29, "top_is": "the highest point of a pull or a band, as no saddle converged", "neighbours_at_the_top_Å": "H 2.09, C 2.09, C 2.13, C 2.27, H 2.42", "next_site_eV": 0.9, "neighbours_there_Å": "H 1.75, H 2.15, C 2.16, H 2.20, C 2.24", "guest_moves_Å": 2.6, "film's_largest_move_Å": 1.8}], "film's_bonds_changed_at_the_end": {"broken": {"C–H": 1}, "made": {"C–H": 1, "C–C": 1}}, "lasting_change_in_the_film_eV": -0.03}}, "cell 2": {"search": "5 paths that a learned potential proposed, 971 pulls (249 of them drawing together atoms of the film that had lost a bond) and 17 bands met 391 sites and 83 converged saddles, in 42,710 force calls, of which the last 14,843 gained little or nothing.", "r²SCAN": {"lowest_site": {"film's_bonds_changed": {"broken": {"C–C": 2, "C–H": 1}, "made": {"C–H": 1}}, "neighbours_Å": "C 2.16, C 2.25, C 2.28, C 2.29, C 2.29, C 2.33, C 2.34, H 2.35, C 2.41, C 2.54", "guest's_Bader_charge_e": 1.67, "cell's_moment_μB": 1.0, "guest's_Hirshfeld_moment_μB": 0.01, "lowest_empty_level": {"over_the_film's_valence_edge_eV": 1.67, "share_on_the_guest": 0.25}, "film's_strain_energy_eV": 3.42, "atoms_within_3.6_Å_of_the_guest_xyz": "C -0.37 2.10 -0.34; C 0.04 1.57 -1.62; C 0.84 2.07 0.45; C 1.21 0.29 1.92; C -2.09 -0.65 -0.66; C 0.24 -0.74 2.19; C -1.53 1.72 0.40; H 1.06 -1.99 0.69; C -1.31 -1.09 -1.70; C 1.43 1.27 -1.54; H -2.15 -1.34 0.17; C -0.32 -2.06 -1.45; C -1.05 -0.35 2.47; C 0.47 -2.15 1.63; C 0.95 1.86 1.98; H -0.60 1.45 -2.47; C 2.01 2.21 -0.49; H -1.34 -0.63 -2.69; H 2.92 -0.64 -0.84; H -1.12 0.63 2.87; H 1.10 -0.58 -2.96; C -0.85 -2.87 1.18; H 1.98 0.96 -2.42; C -0.78 -3.21 -0.40; C 2.68 0.08 2.03; C -1.52 2.50 1.70; C -3.31 0.21 -0.75; C -3.00 1.61 -0.08; C -2.24 -1.10 2.38; C -0.31 2.37 2.62"}, "highest_top": {"distance_from_the_lowest_site_Å": 10.1, "film's_bonds_changed_since_then": {"broken": {"C–H": 2}, "made": {"C–C": 2, "C–H": 1}}, "neighbours_Å": "H 1.76, H 2.03, C 2.12, H 2.16, H 2.20, H 2.34", "guest's_Bader_charge_e": 1.48, "cell's_moment_μB": 1.0, "guest's_Hirshfeld_moment_μB": 1.38, "lowest_empty_level": {"over_the_film's_valence_edge_eV": 1.49, "share_on_the_guest": 0.42}, "film's_strain_energy_eV": 6.65, "atoms_within_3.6_Å_of_the_guest_xyz": "H 1.48 0.82 -0.50; H 1.48 -1.26 -0.58; C -0.86 0.06 1.94; H 1.63 0.21 1.39; H -1.73 1.36 -0.06; C 1.32 -1.87 0.36; H -1.55 -1.72 0.37; C -0.94 2.18 0.04; H -0.78 -0.97 2.30; C 0.28 -2.80 0.45; H -0.64 -2.00 -2.03; C -1.17 -2.68 -0.03; H 0.93 -0.44 -2.75; H 0.81 1.70 -2.26; C -2.35 0.32 2.00; C -0.35 0.98 3.04; C 2.55 0.15 2.01; H -3.05 0.27 1.18; H 3.24 0.55 0.02; C -1.43 -2.59 -1.55; H 0.61 -1.93 2.68; C -1.10 2.93 1.38; H -2.34 -1.99 -1.66; C -1.24 3.02 -1.28; C -0.40 2.45 2.54"}, "hops": [{"top_eV": 4.19, "neighbours_at_the_top_Å": "H 1.82, H 2.06, C 2.16, H 2.17, C 2.21", "next_site_eV": 2.53, "neighbours_there_Å": "H 1.76, H 1.77, H 2.05, C 2.19, C 2.26, C 2.31, H 2.32, H 2.39, C 2.44", "guest_moves_Å": 3.4, "film's_largest_move_Å": 2.9, "lesser_sites_passed": 4}, {"top_eV": 4.05, "neighbours_at_the_top_Å": "H 1.73, H 1.78, C 2.20, H 2.22, C 2.31, C 2.36, C 2.54", "next_site_eV": 2.22, "neighbours_there_Å": "H 1.79, H 1.83, H 2.14, C 2.24, C 2.25, C 2.28, C 2.35, C 2.39, C 2.39", "guest_moves_Å": 3.2, "film's_largest_move_Å": 2.8, "lesser_sites_passed": 1}, {"top_eV": 3.73, "neighbours_at_the_top_Å": "H 1.84, H 2.03, C 2.19, C 2.26, C 2.27, C 2.31, H 2.37, C 2.42", "next_site_eV": 1.44, "neighbours_there_Å": "H 1.86, H 2.11, C 2.23, C 2.27, C 2.28, C 2.30, C 2.44, C 2.46", "guest_moves_Å": 0.3, "film's_largest_move_Å": 2.7}, {"top_eV": 3.61, "neighbours_at_the_top_Å": "H 1.79, C 2.15, C 2.35, C 2.48, C 2.86", "next_site_eV": 3.1, "neighbours_there_Å": "H 1.78, H 2.08, C 2.12, C 2.17, C 2.25", "guest_moves_Å": 2.4, "film's_largest_move_Å": 1.4, "lesser_sites_passed": 1}, {"top_eV": 4.17, "top_is": "the highest point of a pull or a band, as no saddle converged", "neighbours_at_the_top_Å": "H 1.77, H 2.13, H 2.18, H 2.18, C 2.18", "next_site_eV": 3.65, "neighbours_there_Å": "H 1.79, C 2.06, H 2.16, C 2.22, H 2.47, C 2.71", "guest_moves_Å": 2.9, "film's_largest_move_Å": 4.5, "lesser_sites_passed": 1}, {"top_is": "the highest point of a pull or a band, as no saddle converged", "neighbours_at_the_top_Å": "H 1.76, H 2.03, C 2.12, H 2.16, H 2.20, H 2.34", "next_site_eV": 3.93, "neighbours_there_Å": "H 1.80, H 1.82, C 2.08, H 2.16, C 2.19, C 2.24, H 2.51", "guest_moves_Å": 1.5, "film's_largest_move_Å": 2.0}], "film's_bonds_changed_at_the_end": {"broken": {"C–H": 2}, "made": {"C–C": 2, "C–H": 1}}, "lasting_change_in_the_film_eV": 1.72}}}, "doubts": ["Some of these results are doubtful; see the notes after them."], "notes_on_the_results": {"doubts": ["In cell 1 the guest leaves the film damaged, so a lower way probably exists, which may be a collective one.", "The highest top in cell 2 is the highest point of a pull or a band, as no saddle converged, so it's rough.", "In cell 2 the guest leaves the film damaged, so a lower way probably exists, which may be a collective one."]}, "run_times": ["further relaxations at one charge, in r²SCAN at the searches' cutoff, in our DFT code, 2 runs (151 atoms): 144 to 185 s each on one H100.", "a stretch of the search for hops, in r²SCAN at the searches' cutoff, in our DFT code, 6 runs (151 atoms): 62 to 4,276 s each on one H100.", "searches for saddles and their ends with a learned potential, and not DFT, 4 runs (151 atoms): 622 to 687 s each on one shared H100.", "saddles from proposed paths, in r²SCAN at the searches' cutoff, in our DFT code, 2 runs (151 atoms): 273 to 406 s each on one H100.", "bands that could complete a lower chain, in r²SCAN at the searches' cutoff, in our DFT code (151 atoms): 166 s on one H100.", "single points in r²SCAN, with the search for lower states, in our DFT code, 8 runs (150 to 151 atoms): 236 to 633 s each on 8 vCPUs (AMD EPYC 9755).", "single points in r²SCAN, then r²SCAN+rVV10, then PBEsol, with the search for lower states, in our DFT code, 5 runs (151 atoms): 146 to 232 s each on 8 vCPUs (AMD EPYC 9755).", "single points in HSE06, then DD-PBE0, with the search for lower states, in our DFT code, 5 runs (151 atoms): 22 to 43 s each on one H100.", "relaxations of the film with the guest taken out, in r²SCAN at the searches' cutoff, in our DFT code, 2 runs (150 atoms): 196 to 285 s each on 4 vCPUs (AMD EPYC 9755)."]}